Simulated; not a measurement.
{"formula": "Cs2Ga3(As3O10)(AsO4)2", "space_group": "C2/c", "property": "relaxed structure and formation energy", "method": {"name": "r²SCAN", "program": "dft", "known_error": "On oxides and halides in our tests, it missed measured formation enthalpies by 0.07 eV per atom and volumes by 1% on average. Its competing phases and elements may have used any of our builds. Put on one zero, their energies agreed within 0.13 meV per atom in nine of ten, but about one magnetic run in fifty ended in another state."}, "notes": ["A learned potential took the relaxation's first steps, and DFT finished it. No distortion of lower symmetry was looked for, except any that an order of spins or orbitals brings, so the crystal may be unstable against one.", "The hull is built from a list of measured and predicted phases of these elements, in the same method. Most of those were relaxed by a learned potential and then loosely by DFT, which in a few left the potential's cell as it was.", "A label such as Ga1 counts that element's sites, in the structure's order.", "The formation energy is relative to bcc Cs, α-Ga, black As (not its usual form) and O₂ molecules.", "Our list of phases has no other structure of this formula, so none was compared.", "The gap in r²SCAN is typically 20 to 30% too narrow, by our tests."], "values": {"formation_energy_eV_per_atom": -1.673, "energy_above_hull_meV_per_atom": 0, "cohesive_energy_eV_per_atom": 4.36, "band_gap_eV": 3.52, "gap_is_direct": false, "least_direct_gap_eV": 3.6, "density_g_per_cm3": 4.37, "volume_Å3_per_atom": 15.43, "magnetic_order": "none", "dimensions_of_bonding": 3, "is_polar": false, "nearest_neighbours_Å": {"As–O": 1.65, "Ga–O": 1.88, "Cs–O": 2.98}, "neighbours": {"Cs": "16 O at 2.98 to 4.04 Å [3 more O at 4.65 to 4.68 Å]", "Ga1": "6 O (2 at 1.94, 2 at 1.99 and 2 at 2.00 Å) [GaO₆ octahedron, angles 85 to 95°]", "Ga2": "5 O at 1.88 to 1.95 Å [GaO₅ square pyramid]", "As1, As2 and As3": "4 O at 1.65 to 1.80 Å [AsO₄ tetrahedron, angles 98 to 118°]", "O1 and O9": "1 As at 1.65 to 1.68 Å, 1 Ga at 1.92 to 1.99 Å (As–O–Ga 125 to 136°) and 1 Cs at 2.98 to 3.09 Å", "O2": "1 As at 1.67 Å, 1 Ga at 1.94 Å (As–O–Ga 133°) and 1 Cs at 3.41 Å", "O3": "2 As at 1.73 and 1.80 Å (128° apart) and 2 Cs at 3.67 and 3.69 Å", "O4 and O5": "1 As at 1.65 to 1.67 Å, 1 Ga at 1.95 to 2.00 Å (As–O–Ga 127 to 157°) and 2 Cs at 3.58 to 3.92 Å", "O6 and O7": "1 As at 1.69 Å, 1 Ga at 1.89 to 1.90 Å (As–O–Ga 131 to 133°) and 2 Cs (1 at 3.07 to 3.09 and 1 at 3.56 to 3.60 Å)", "O8": "1 As at 1.69 Å, 1 Ga at 1.88 Å (As–O–Ga 129°) and 1 Cs at 3.87 Å"}, "shortest_distances_of_other_pairs_Å": {"Cs–As": 3.67}, "lowest_mixture_of_other_formulas": [{"formula": "Cs2GaAs3O10", "space_group": "P2_1/c", "share_of_atoms": 0.571, "formation_energy_eV_per_atom": -1.672, "structure_is_by_analogy": true}, {"formula": "GaAsO4", "space_group": "P3_121", "share_of_atoms": 0.429, "formation_energy_eV_per_atom": -1.65, "structure_is_from": "the Materials Project"}], "energy_above_that_mixture_meV_per_atom": -10}, "measured": ["Measured on Cs2Ga3As5O18 (monoclinic): density 4.384 g/cm³ (single crystal, calculated from X-ray cell)."], "structure": {"cell": {"a": 27.188, "b": 5.093, "c": 12.516, "beta": 94.19}, "sites": [["Cs", "8f", 0.1284, 0.0499, 0.3455], ["Ga", "4a", 0, 0, 0], ["Ga", "8f", 0.1987, 0.4323, 0.6143], ["As", "4e", 0, 0.7515, 0.25], ["As", "8f", 0.0693, 0.4978, 0.0847], ["As", "8f", 0.2291, 0.431, 0.8731], ["O", "8f", 0.0218, 0.0788, 0.8552], ["O", "8f", 0.0396, 0.3146, 0.4915], ["O", "8f", 0.0469, 0.4535, 0.715], ["O", "8f", 0.0613, 0.1774, 0.0627], ["O", "8f", 0.1271, 0.408, 0.6095], ["O", "8f", 0.1892, 0.4818, 0.4643], ["O", "8f", 0.1937, 0.4904, 0.2613], ["O", "8f", 0.2148, 0.0739, 0.6186], ["O", "8f", 0.2382, 0.1044, 0.8826]], "relaxed_in": "r²SCAN", "before_relaxation": {"source": "a calculated one from the Materials Project", "space_group": "C2/c", "cell": {"a": 27.568, "b": 5.204, "c": 12.729, "beta": 93.99}, "sites": [["Cs", "8f", 0.1286, 0.0545, 0.3394], ["Ga", "4a", 0, 0, 0], ["Ga", "8f", 0.1994, 0.4316, 0.614], ["As", "4e", 0, 0.7533, 0.25], ["As", "8f", 0.0693, 0.4979, 0.0844], ["As", "8f", 0.2294, 0.4327, 0.8732], ["O", "8f", 0.0226, 0.078, 0.8552], ["O", "8f", 0.0403, 0.3114, 0.491], ["O", "8f", 0.0474, 0.4515, 0.7157], ["O", "8f", 0.0609, 0.1778, 0.0625], ["O", "8f", 0.1277, 0.4158, 0.6114], ["O", "8f", 0.1892, 0.4733, 0.4639], ["O", "8f", 0.1936, 0.4928, 0.2611], ["O", "8f", 0.2141, 0.0744, 0.6202], ["O", "8f", 0.2381, 0.1066, 0.8846]]}}, "notes_on_the_results": {"notes": ["Through its 6 O, Ga1 shares corners with 6 As. Through its 5 O, Ga2 shares corners with 5 As. Through its 4 O, As1 shares corners with 2 Ga and 2 As (As–O–As 128°). Through its 4 O, As2 shares corners with 3 Ga and 1 As (As–O–As 128°). Through its 4 O, As3 shares corners with 4 Ga. That count leaves out Cs.", "The relaxed crystal is itself among the listed phases, one from the Materials Project, and the Materials Project or the COD lists a sample in its space group.", "No moments survive from a start with parallel spins.", "The band gap is indirect, from the zone-boundary point k = (0.5, 0.5, 0) to Γ. The least direct gap lies at Γ. Here k is in the reciprocal axes of the conventional cell."]}, "run_times": {"relaxation_and_ground_state": ["The learned potential PET-MAD, first guess at the structure, which DFT may not use (56 atoms): 22 s on 4 vCPUs (AMD EPYC).", "r²SCAN single point, 2 runs (56 atoms): 15 s (15 k-points, spin-polarised) and 24 s (60 k-points) on 16 vCPUs (AMD EPYC).", "r²SCAN relaxation (56 atoms, 15 k-points, 7 steps): 20 s on 16 vCPUs (Intel Xeon).", "r²SCAN single point with band energies, 2 runs (56 atoms, 15 k-points): 22 s (bands at 19 k-points) and 25 s (bands at 29 k-points) on 16 vCPUs (AMD EPYC).", "Together these used 30 vCPU-minutes."]}}